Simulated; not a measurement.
{"formula": "Cr5Al2C3", "space_group": "R-3m", "property": "phonon-limited electrical resistivity", "method": {"name": "An attempt at harmonic phonons and their coupling to each spin's electrons by linear response in PBEsol, without spin–orbit coupling, and then at the Boltzmann equation with the spins held as they came out, whose result our own script scales to the converged plasma energies", "program": "dft"}, "notes": ["Magnons and disorder of the spins are left out. They add to the resistivity and mix the two spins' currents, the more so the nearer the ordering temperature is, which isn't calculated here.", "These numbers are for spins that are held in order, which can itself make directions differ. If the real crystal orders only below 300 K, or not at all, then at 300 K its current isn't polarised, and any disordered moments may scatter more than the phonons do.", "It's in PBEsol since we don't run r²SCAN's linear response on magnets.", "The remaining notes are on the crystal's structure and ground state.", "r²SCAN puts the magnetic metals Cr, Fe and Co too low in energy beside many of their compounds, so one that has been made can seem unstable, most of all where that element is among its competing phases.", "r²SCAN can give a metal moments that are too large, or that the real one lacks, and can choose the wrong order."], "caution": "Some of these results are doubtful; see the notes after them.", "structure": {"cell": {"a": 2.858, "c": 45.959}, "sites": [["Cr", "3a", 0, 0, 0], ["Cr", "6c", 0, 0, 0.1904], ["Cr", "6c", 0, 0, 0.2822], ["Al", "6c", 0, 0, 0.0974], ["C", "3b", 0, 0, 0.5], ["C", "6c", 0, 0, 0.3604]], "relaxed_in": "r²SCAN", "starting_structure": "a calculated one, made by putting other elements into a structure from the Materials Project or the Crystallography Open Database and relaxing it with the learned potential PET-OMat"}, "values": {"resistivity_300K_microohm_cm": null}, "ground_state": {"method": "r²SCAN", "program": "dft", "energy_above_hull_meV_per_atom": 18, "magnetic_order": "antiferromagnetic"}, "notes_on_the_results": {"notes": ["No value is given. PBEsol loses or turns 88% of its moments, so the response would be of another state than the ground state's. Either state may be the real one.", "The run's numbers follow all the same. They may be far off.", "The DFT code relaxed the crystal again in PBEsol, starting from the ground state's magnetic order, where its volume is 4.7% smaller and its atoms move by up to 0.12 Å. The moments within its atoms' spheres are 82% below the ground state's. Linear response gave its harmonic phonons and their coupling to each spin's electrons, on a mesh that stands for a supercell 11 Å wide.", "With the spins held as they came out, the Boltzmann equation gives a perfect crystal 65.4 μΩ cm from phonons at 300 K, as the inverse of its mean conductivity. Its principal values are 41.7, 51.7 and 395. The mean free path, weighted by the current, is 2.31 nm. That is so short that a real crystal's resistivity would begin to saturate.", "Carriers, in PBEsol: those of each spin have a plasma energy of 2.09 eV and 0.42 states per eV per atom, with λ = 0.61 and λ_tr = 0.61. λ_tr counts each collision by how much it turns the current.", "The two spins conduct alike along every direction, so the current isn't polarised.", "By Drude's formula, the resistivity is scaled from the plasma energies on the Fermi surface's mesh to the converged ones. On half as many points along each axis of that mesh, it differs by up to 3%. For any spin that carries much of the current, the full mesh's density of states is within 3% of the converged one. The phonons' own mesh wasn't refined. At q = (0, 0, 1.5), q = (0, 0.25, −1), q = (0.5, 0, −1) and q = (0.5, −0.25, 1.5) in the reciprocal axes of the cell that is given, where a distortion would double the magnetic cell, the phonons are merely interpolated, so an instability there could be missed.", "The remaining notes are on the crystal's structure and ground state.", "In its magnetic order, a distortion strains the crystal by up to 0.3% and shifts atoms by up to 0.09 Å, which is averaged out in the structure that is given."], "on_the_method": {"known_error": "It leaves out magnons and disorder of the spins, and in our tests it gave 0.24 to 0.79 times the measured resistivities of seven magnets that are ordered at 300 K, and Fe's current a polarisation of 21%, against 77% measured in a film (arXiv:2412.20531). Those runs had passed the checks that this one failed."}}, "run_times": {"this_property": ["PBEsol single point (20 atoms, 48 k-points, spin-polarised): 13 s on 4 vCPUs (AMD EPYC).", "PBEsol single point (20 atoms, 450 k-points, spin-polarised): 23 s on 16 vCPUs (AMD EPYC).", "PBEsol relaxation (20 atoms, 168 k-points, spin-polarised, 7 steps): 26 s on 16 vCPUs (AMD EPYC).", "PBEsol DFPT electron–phonon coupling with its ground state and Boltzmann resistivity (20 atoms, 216 k-points, 8-point q-mesh, 4,096-point fine k- and q-mesh, spin-polarised): 6.9 h on 60 vCPUs (Intel Xeon).", "Together these used 412 vCPU-hours."]}}